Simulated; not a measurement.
{"formula": "NbFeSb", "space_group": "F-43m", "property": "a first look at the mean thermal expansion and, from orthorhombic up, each axis's", "method": {"name": "quasi-harmonic phonons in a learned potential, starting from the crystal as relaxed in r²SCAN", "program": "the learned potential PET-OMAD", "settings": {"potential": "PET-OMAD"}, "run_in": "PET-OMAD", "by_quantity": ["bulk modulus: PET-OMAD, Reuss's bound at 300 K, on a structure that the potential relaxed and DFT didn't", "Grüneisen parameter, linear thermal expansion: PET-OMAD, quasi-harmonic to first order, on a structure that the potential relaxed and DFT didn't, at 300 K", "heat capacity: PET-OMAD, quasi-harmonic to first order, at constant pressure, on a structure that the potential relaxed and DFT didn't, at 300 K", "mean linear thermal expansion: PET-OMAD, quasi-harmonic to first order, on a structure that the potential relaxed and DFT didn't"], "in_general": "The potential, not DFT, relaxes the crystal, whose phonons are calculated with it pulled and pushed. Grüneisen's relation gives the expansion, at the volume of 0 K. A potential's phonons can change erratically with strain. Which axis expands most is often wrong. The potential gives the forces and stresses. Our own scripts relax the crystal and take its compliance and force constants by finite differences, phonopy interpolates those, and the scripts sum over the modes.", "caveats": ["This first-order formula was chosen here over the full quasi-harmonic one because it matched measured expansions better, and this crystal may have been among those compared."]}, "structure": {"cell": {"a": 5.925}, "sites": [["Nb", "4a", 0, 0, 0], ["Fe", "4c", 0.25, 0.25, 0.25], ["Sb", "4b", 0.5, 0.5, 0.5]], "relaxed_in": "r²SCAN", "starting_structure": "a calculated one from the Materials Project"}, "values": {"mean_linear_thermal_expansion_at_300_K_by_a_learned_potential_in_10⁻⁶/K": 7.3, "mean_linear_thermal_expansion_from_300_to_1000_K_by_a_learned_potential_in_10⁻⁶/K": 7.8, "mean_Grüneisen_parameter_at_300_K_by_a_learned_potential": 1.62, "thermal_pressure_coefficient_at_300_K_by_a_learned_potential_in_MPa/K": 3.61, "Reuss_bulk_modulus_at_300_K_by_a_learned_potential_in_GPa": "160.6 (and 166.4 at 0 K without vibrations)", "heat_capacity_at_constant_pressure_at_300_K_by_a_learned_potential_in_J/(K·mol_of_atoms)": 23.3, "thermal_expansion_along_a_at_300_K_by_a_learned_potential_in_10⁻⁶/K": 7.3, "thermal_expansion_along_b_at_300_K_by_a_learned_potential_in_10⁻⁶/K": 7.3, "thermal_expansion_along_c_at_300_K_by_a_learned_potential_in_10⁻⁶/K": 7.3}, "notes_on_the_results": {"notes": ["Thermal expansion, quasi-harmonic to first order, in the learned potential PET-OMAD, which learned PBEsol. The potential itself relaxed the crystal, to 17.05 Å³ per atom, and every value here is for that structure, which DFT didn't relax. The phonons are on a dense mesh, with the crystal pulled and pushed a little. It leaves out electrons, spins, defects, melting and other changes of phase, and any anharmonicity beyond the modes' shift with strain.", "At 300 K the mean linear coefficient is 7.3 × 10⁻⁶/K. The mean coefficient is 4.3 at 100 K, 6.7 at 200 K, 7.6 at 400 K, 7.7 at 500 K, 7.9 at 700 K, 7.9 at 1000 K and 7.9 at 1300 K, and averages 7.8 from 300 to 1000 K. The modes and the stiffness are kept as at 0 K, so a real crystal's coefficient usually rises further when hot.", "At 300 K the coefficient is the mean Grüneisen parameter, 1.62, times the heat capacity, 2.23 J/(K cm³), over three times the bulk modulus, 163.8 GPa by Reuss's bound, all at the volume that zero-point motion gives at 0 K. The first two multiply to the thermal pressure coefficient, by which the pressure rises at fixed volume: 3.61 MPa/K.", "The lowest third of the modes, at 114 cm⁻¹ on average and with 59% of their kinetic energy on Sb, have a Grüneisen parameter of 1.46, and add 2.3 × 10⁻⁶/K to the mean coefficient. For the middle third (201 cm⁻¹, 62% on Nb) those are 1.61 and 2.4, and for the highest (271 cm⁻¹, 73% on Fe) 1.81 and 2.6.", "Zero-point motion changes the static crystal's volume by +0.34%, and warming to 300 K by a further +0.43%. That takes the bulk modulus from the static crystal's 166.4 GPa to 160.6. The heat capacity at 300 K is 23.0 J/(K·mol of atoms) at constant volume, and 23.3 at constant pressure."]}, "run_times": {"this_calculation": ["The learned potential PET-OMAD, relaxation (3 atoms): 11 s on 4 vCPUs (AMD EPYC).", "The learned potential PET-OMAD, relaxation, and quasi-harmonic phonons in supercells (3-atom unit cell): 42 s on 4 vCPUs (AMD EPYC).", "Together these used 3.5 vCPU-minutes."]}}